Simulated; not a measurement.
{"series": "Responses to fields and strains: Fluorite oxides with 2 Sr on cation sites and 2 anion vacancies, in a cell of 32 formula units, as a (111) film at -2% strain", "what_changes": "the host", "about": "These values are gathered from the members' own records, and the series may have further members that aren't given here. A pair of members is compared in the methods that have both. The methods disagree on it if two put it in opposite orders, each by more than any stated margin, and it's otherwise too close to tell if one is within that margin. Signs are counted likewise. A percentage is null where the mean size is within the margin. Agreement between methods doesn't show that they're right.", "quantities": [{"quantity": "the polar phase's static permittivity normal to the film", "methods_and_checks": ["DFT, for one domain at 0 K, from structures that the learned potential PET-MAD proposed. Each functional has its own relaxations. Against measurements, the static permittivity of stress-free cells in r²SCAN+rVV10 had errors of −31 to +145% (8 values) in HfO2 and its alloys and −11 to +27% (6 values) in ZrO2 and its alloys."], "members": [{"member": "Hf0.5Zr0.5O2", "r²SCAN+rVV10": 26.7, "r²SCAN": 27.1, "PBEsol": 28.3, "LDA": 28.3}, {"member": "HfO2", "r²SCAN+rVV10": 24.3, "r²SCAN": 24.6, "PBEsol": 25.8, "LDA": 24.8}, {"member": "ZrO2", "note": "In LDA the polar cell lies 30% of the way from the pure phase to the tetragonal phase, so its piezoelectric constants can be far from an undistorted one's.", "r²SCAN+rVV10": 30.0, "r²SCAN": 30.4, "PBEsol": 32.3, "LDA": 32.1}], "agreement": {"margin": 0.3, "all methods": {"on_each_member's_sign": {"agree": 3, "disagree": 0}, "on_each_pair's_order": {"agree": 3, "disagree": 0}}, "r²SCAN against r²SCAN+rVV10": {"on_each_member's_sign": {"agree": 3, "disagree": 0}, "on_each_pair's_order": {"agree": 3, "disagree": 0}, "mean_difference": 0.367, "mean_absolute_difference_as_percent_of_the_mean_size": 1.4, "mean_absolute_difference_in_changes_between_members_as_percent_of_their_mean_size": 1.8}, "PBEsol against r²SCAN+rVV10": {"on_each_member's_sign": {"agree": 3, "disagree": 0}, "on_each_pair's_order": {"agree": 3, "disagree": 0}, "mean_difference": 1.8, "mean_absolute_difference_as_percent_of_the_mean_size": 6.7, "mean_absolute_difference_in_changes_between_members_as_percent_of_their_mean_size": 14.0}, "LDA against r²SCAN+rVV10": {"on_each_member's_sign": {"agree": 3, "disagree": 0}, "on_each_pair's_order": {"agree": 3, "disagree": 0}, "mean_difference": 1.4, "mean_absolute_difference_as_percent_of_the_mean_size": 5.2, "mean_absolute_difference_in_changes_between_members_as_percent_of_their_mean_size": 28.1}}}, {"quantity": "the polar phase's e33, in C/m²", "methods_and_checks": ["DFT, for one domain at 0 K, from structures that the learned potential PET-MAD proposed. Each functional has its own relaxations. Signs are for an axis along the polarisation, as counted from the fluorite structure. This quantity wasn't checked against measurements in HfO2 or ZrO2."], "members": [{"member": "Hf0.5Zr0.5O2", "r²SCAN+rVV10": -1.71, "r²SCAN": -1.33, "PBEsol": -1.46, "LDA": -1.77}, {"member": "HfO2", "r²SCAN+rVV10": -1.83, "r²SCAN": -1.41, "PBEsol": -1.55, "LDA": -1.88}, {"member": "ZrO2", "note": "In LDA the polar cell lies 30% of the way from the pure phase to the tetragonal phase, so its piezoelectric constants can be far from an undistorted one's.", "r²SCAN+rVV10": -1.86, "r²SCAN": -1.4, "PBEsol": -1.56, "LDA": -0.71}], "agreement": {"margin": 0.015, "all methods": {"on_each_member's_sign": {"agree": 3, "disagree": 0}, "on_each_pair's_order": {"agree": 1, "disagree": 2}}, "r²SCAN against r²SCAN+rVV10": {"on_each_member's_sign": {"agree": 3, "disagree": 0}, "on_each_pair's_order": {"agree": 2, "disagree": 0, "too_close_to_tell": 1}, "mean_difference": 0.42, "mean_absolute_difference_as_percent_of_the_mean_size": 23.3, "mean_absolute_difference_in_changes_between_members_as_percent_of_their_mean_size": 53.3}, "PBEsol against r²SCAN+rVV10": {"on_each_member's_sign": {"agree": 3, "disagree": 0}, "on_each_pair's_order": {"agree": 2, "disagree": 0, "too_close_to_tell": 1}, "mean_difference": 0.277, "mean_absolute_difference_as_percent_of_the_mean_size": 15.4, "mean_absolute_difference_in_changes_between_members_as_percent_of_their_mean_size": 33.3}, "LDA against r²SCAN+rVV10": {"on_each_member's_sign": {"agree": 3, "disagree": 0}, "on_each_pair's_order": {"agree": 1, "disagree": 2}, "mean_difference": 0.347, "mean_absolute_difference_as_percent_of_the_mean_size": 23.3, "mean_absolute_difference_in_changes_between_members_as_percent_of_their_mean_size": 806.7}}}, {"quantity": "the polar phase's d33 with its plane clamped, in pm/V", "methods_and_checks": ["DFT, for one domain at 0 K, from structures that the learned potential PET-MAD proposed. Each functional has its own relaxations. Signs are for an axis along the polarisation, as counted from the fluorite structure. This quantity wasn't checked against measurements in HfO2 or ZrO2."], "members": [{"member": "Hf0.5Zr0.5O2", "r²SCAN+rVV10": -6.31, "r²SCAN": -5.87, "PBEsol": -5.68, "LDA": -5.82}, {"member": "HfO2", "r²SCAN+rVV10": -6.68, "r²SCAN": -5.82, "PBEsol": -5.72, "LDA": -5.63}, {"member": "ZrO2", "note": "In LDA the polar cell lies 30% of the way from the pure phase to the tetragonal phase, so its piezoelectric constants can be far from an undistorted one's.", "r²SCAN+rVV10": -7.02, "r²SCAN": -6.52, "PBEsol": -6.6, "LDA": -2.23}], "agreement": {"margin": 0.05, "all methods": {"on_each_member's_sign": {"agree": 3, "disagree": 0}, "on_each_pair's_order": {"agree": 0, "disagree": 3}}, "r²SCAN against r²SCAN+rVV10": {"on_each_member's_sign": {"agree": 3, "disagree": 0}, "on_each_pair's_order": {"agree": 2, "disagree": 0, "too_close_to_tell": 1}, "mean_difference": 0.6, "mean_absolute_difference_as_percent_of_the_mean_size": 9.0, "mean_absolute_difference_in_changes_between_members_as_percent_of_their_mean_size": 59.2}, "PBEsol against r²SCAN+rVV10": {"on_each_member's_sign": {"agree": 3, "disagree": 0}, "on_each_pair's_order": {"agree": 2, "disagree": 0, "too_close_to_tell": 1}, "mean_difference": 0.67, "mean_absolute_difference_as_percent_of_the_mean_size": 10.0, "mean_absolute_difference_in_changes_between_members_as_percent_of_their_mean_size": 76.1}, "LDA against r²SCAN+rVV10": {"on_each_member's_sign": {"agree": 3, "disagree": 0}, "on_each_pair's_order": {"agree": 0, "disagree": 3}, "mean_difference": 2.11, "mean_absolute_difference_as_percent_of_the_mean_size": 31.6, "mean_absolute_difference_in_changes_between_members_as_percent_of_their_mean_size": 605.6}}}, {"quantity": "the tetragonal phase's static permittivity normal to the film, with its fourfold axis at about 55° to the film's normal", "methods_and_checks": ["DFT, for one domain at 0 K, from structures that the learned potential PET-MAD proposed. Each functional has its own relaxations. Against measurements, the static permittivity of stress-free cells in r²SCAN+rVV10 had errors of −31 to +145% (8 values) in HfO2 and its alloys and −11 to +27% (6 values) in ZrO2 and its alloys."], "members": [{"member": "Hf0.5Zr0.5O2", "note": "In every method the tetragonal cell has distorted with the cell's own period, and only 22 to 44% of the Hf and Zr that could have eight bonds keep them. That can halve its permittivity.", "r²SCAN+rVV10": 31.9, "r²SCAN": 28.1, "PBEsol": 31.4, "LDA": 29.6}, {"member": "HfO2", "note": "In every method the tetragonal cell has distorted with the cell's own period, and only 22 to 31% of the Hf and Zr that could have eight bonds keep them. That can halve its permittivity.", "r²SCAN+rVV10": 27.3, "r²SCAN": 27.6, "PBEsol": 29.1, "LDA": 28.3}, {"member": "ZrO2", "note": "In r²SCAN+rVV10, r²SCAN and PBEsol the tetragonal cell has distorted with the cell's own period, and only 49 to 71% of the Hf and Zr that could have eight bonds keep them. That can halve its permittivity. The other methods are in a less distorted form. The tetragonal phase's ions don't respond linearly to fields of ±1 MV/cm in r²SCAN+rVV10, so its linear values may hold only for much smaller ones.", "r²SCAN+rVV10": 35.6, "r²SCAN": 28.2, "PBEsol": 80.9, "LDA": 34.7}], "agreement": {"margin": 0.3, "all methods": {"on_each_member's_sign": {"agree": 3, "disagree": 0}, "on_each_pair's_order": {"agree": 2, "disagree": 0, "too_close_to_tell": 1}}, "r²SCAN against r²SCAN+rVV10": {"on_each_member's_sign": {"agree": 3, "disagree": 0}, "on_each_pair's_order": {"agree": 2, "disagree": 0, "too_close_to_tell": 1}, "mean_difference": -3.63, "mean_absolute_difference_as_percent_of_the_mean_size": 12.1, "mean_absolute_difference_in_changes_between_members_as_percent_of_their_mean_size": 92.8}, "PBEsol against r²SCAN+rVV10": {"on_each_member's_sign": {"agree": 3, "disagree": 0}, "on_each_pair's_order": {"agree": 3, "disagree": 0}, "mean_difference": 15.5, "mean_absolute_difference_as_percent_of_the_mean_size": 50.2, "mean_absolute_difference_in_changes_between_members_as_percent_of_their_mean_size": 551.8}, "LDA against r²SCAN+rVV10": {"on_each_member's_sign": {"agree": 3, "disagree": 0}, "on_each_pair's_order": {"agree": 3, "disagree": 0}, "mean_difference": -0.733, "mean_absolute_difference_as_percent_of_the_mean_size": 4.4, "mean_absolute_difference_in_changes_between_members_as_percent_of_their_mean_size": 39.8}}}]}